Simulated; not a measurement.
{"formula": "Y7PtBr12", "space_group": "R-3", "property": "refractive index and optical absorption", "method": {"name": "r²SCAN+rVV10 by independent particles, moved to HSE06's gap, without excitons, local fields, phonons or spin–orbit coupling", "program": "dft", "known_error": "We have no test on magnets, and in our tests on 54 other crystals with direct gaps over 1.2 eV, it missed the refractive index measured below the gap by 3% on average."}, "notes": ["In a magnet one shift for all transitions is crude, and those within an ion's own shell, which colour many such crystals, are missing. If p, d or f levels of Pt form a band edge, spin–orbit coupling mixes them, which can brighten a weak or forbidden transition, though not one that parity forbids.", "The onsets share the error of HSE06's gap. We have no test on such magnets, and in our tests on 44 magnetic insulators of 3d metals HSE06 missed the measured gap by 0.7 eV on average.", "Coordinates of k are in the reciprocal axes of the conventional cell.", "The remaining notes are on the crystal's structure and ground state.", "r²SCAN+rVV10 can choose the wrong magnetic order, or give one to a crystal that really has none."], "caution": "The crystal's structure or ground state is in some doubt; see the notes after the results.", "values": {"refractive_index_at_long_wavelengths": 2.75, "electronic_permittivity": 7.57, "refractive_index_at_589_nm": 2.56, "refractive_index_at_589_nm_by_polarisation": {"across c": 2.87, "along c": 1.79}, "birefringence_at_long_wavelengths": 0.388, "birefringence_at_589_nm": 1.084, "abbe_number": null, "onset_of_direct_absorption_at_1_per_μm_eV": 0.8, "onset_above_band_gap_eV": 0.28, "onset_of_direct_absorption_at_10_per_μm_eV": 1.28, "direct_absorption_at_589_nm_per_μm": 20, "efficiency_of_an_ideal_solar_cell_0.5_μm_thick_by_direct_absorption_percent": 12.7}, "structure": {"cell": {"a": 14.623, "c": 9.899}, "sites": [["Y", "3a", 0, 0, 0], ["Y", "18f", 0.0453, 0.167, 0.3427], ["Pt", "3b", 0, 0, 0.5], ["Br", "18f", 0.021, 0.5872, 0.1609], ["Br", "18f", 0.0507, 0.1843, 0.8443]], "relaxed_in": "r²SCAN+rVV10", "starting_structure": "a guess, made by putting other elements into a known structure and scaling its cell"}, "ground_state": {"method": "r²SCAN+rVV10", "program": "dft", "energy_above_hull_meV_per_atom": 14, "magnetic_order": "ferromagnetic", "kind_of_order_is_decided_in_this_method": false}, "notes_on_the_results": {"notes": ["Every transition is moved up by 0.38 eV, which makes the least direct gap 0.80 eV, as in HSE06. The band gap in HSE06 is 0.52 eV, and without a phonon or the flip of a spin nothing is absorbed between the two.", "The transition across r²SCAN+rVV10's least direct gap, at a point near k = (0.41, 0.51, 0.25), is weak: its Kane energy 2|p|²/m is 0.10 eV, as a mean over polarisations (0.07 across c and 0.17 along c). No transition at that point up to 3.0 eV higher has a mean Kane energy of 1 eV.", "Up to 8 eV, the mean ε₂, smoothed by 0.1 eV, has 5 peaks, of which the lowest in energy and the most prominent are 3.0 at 0.9 eV, 8.8 at 1.4 eV, 4.4 at 4.0 eV and 6.7 at 6.7 eV.", "Light of 589 nm lies above the direct gap, so the index there is the real part of a complex one, which we haven't tested and which can change fast with the wavelength. The mean index doesn't rise from 656 nm to 486, where it is 2.43 and 2.07, so it has no Abbe number.", "Sunlight (AM1.5G) offers 66.1 mA/cm² above the band gap of 0.52 eV, of which a film 500 nm thick on a mirror, with no reflection at its front, absorbs 53.9 by direct transitions. With only the radiative loss of a perfect absorber with that gap, a film's efficiency would be 12.7%.", "The remaining notes are on the crystal's structure and ground state.", "The magnetic order is undecided, since the lowest states are too close to rank with confidence.", "In r²SCAN+rVV10, a gap as narrow as this crystal's is often half the real one, or less."]}, "run_times": {"this_property": ["HSE06 single point with band energies, 2 runs (20 atoms, 3×3×3 k-mesh, spin-polarised): 2.3 min (bands at 4 k-points) and 4.6 min (bands at 18 k-points) on 16 vCPUs (Intel Xeon).", "PBEsol+U single point (20 atoms, 4 k-points, spin-polarised): 12 s on 4 vCPUs (Intel Xeon).", "HSE06 single point (20 atoms, 3×3×3 k-mesh, spin-polarised): 69 s on 16 vCPUs (Intel Xeon).", "r²SCAN+rVV10 single point with independent-particle optics (20 atoms, 4×4×4 k-mesh, 237 bands, k·p interpolation between the k-points, spin-polarised): 91 s on 16 vCPUs (Intel Xeon).", "r²SCAN+rVV10 single point with independent-particle optics (20 atoms, 4×4×4 k-mesh, 1 k-point for the optics, 67 empty bands, spin-polarised): 2.1 min on 16 vCPUs (Intel Xeon).", "Together these used 3.1 vCPU-hours."]}}